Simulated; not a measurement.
{"formula": "GeS2", "space_group": "Fdd2", "property": "electronic permittivity and Born charges", "method": {"name": "HSE06 perturbation theory, with the ions held, on the structure from r²SCAN+rVV10", "program": "dft", "known_error": "In our tests of HSE06 on 19 crystals without moments, the electronic permittivity was typically 2% from the measured one, and at worst 35% too low."}, "notes": ["The indices and the reflectance, at normal incidence, hold well below the gap and above the vibrations, and the polarisability is by Clausius and Mossotti's relation. A single permittivity is a mean over directions, and the single index and the reflectance follow from the mean electronic permittivity. The principal indices are listed lowest first, and the birefringence is their spread.", "Tensors have x along a and y in the plane of a and b, and a Born tensor is that of the atom at its site's listed position, with a row for each direction of the field. An element's sites are numbered in the structure's order.", "The structure's stability wasn't tested in HSE06.", "The remaining notes are on the crystal's structure and ground state.", "The gap in r²SCAN+rVV10 is typically 20 to 30% too narrow, by our tests."], "caution": "Some of these results are doubtful; see the notes after them.", "structure": {"cell": {"a": 11.762, "b": 22.524, "c": 6.885}, "sites": [["Ge", "8a", 0, 0, 0], ["Ge", "16b", 0.1243, 0.1124, 0.2664], ["S", "16b", 0.0497, 0.4258, 0.3032], ["S", "16b", 0.0595, 0.3716, 0.8175], ["S", "16b", 0.0908, 0.2712, 0.4115]], "relaxed_in": "r²SCAN+rVV10", "starting_structure": "a calculated one from the Materials Project"}, "values": {"electronic_permittivity": 4.63, "refractive_index": 2.15, "principal_refractive_indices": [2.041, 2.185, 2.226], "birefringence": 0.184, "reflectance_below_the_gap": 0.134, "electronic_polarisability_Å3_per_formula_unit": 9.94, "electronic_permittivity_tensor": [[4.78, 0, 0], [0, 4.95, 0], [0, 0, 4.17]], "born_charges_e": [{"site": "Ge1", "mean": 2.75, "tensor": [[2.75, -0.53, 0], [1.03, 3.46, 0], [0, 0, 2.02]]}, {"site": "Ge2", "mean": 2.71, "tensor": [[2.95, 0.84, 0.67], [0.22, 3.2, -0.17], [0.77, 0.45, 1.97]]}, {"site": "S1", "mean": -1.42, "tensor": [[-1.23, 0.72, -0.05], [0.46, -2.02, 0.03], [0.15, -0.23, -1.01]]}, {"site": "S2", "mean": -1.33, "tensor": [[-1.89, 0.14, 0.81], [0.13, -1.01, -0.06], [0.78, -0.07, -1.1]]}, {"site": "S3", "mean": -1.33, "tensor": [[-1.21, 0.4, 0.48], [0.53, -1.9, -0.63], [0.37, -0.57, -0.88]]}]}, "measured": ["Measured: refractive index 2.3 (orthorhombic, single crystal, greatest principal value, yellow light).", "Measured: refractive index 2.25 (orthorhombic, single crystal, least principal value, yellow light)."], "ground_state": {"method": "r²SCAN+rVV10", "program": "dft", "energy_above_hull_meV_per_atom": 6, "magnetic_order": "none"}, "notes_on_the_results": {"notes": ["Those differ slightly, which adds to the error of any difference between the runs, and can by itself fail a check.", "The field's k-mesh was a little too coarse. So HSE06's response is corrected by two thirds of the change that r²SCAN shows from that mesh to a converged one, since HSE06's electronic permittivity changed by about that share in our tests. Uncorrected, the mean electronic permittivity is 4.56.", "The remaining notes are on the crystal's structure and ground state.", "The crystal's relaxation began in space group Pc with 36 atoms in the primitive cell, and ended within 0.03 Å of the higher symmetry of space group Fdd2.", "The crystal lies 6 meV per atom above another structure of this formula, a measured one (COD 1528803) in space group I-42d."]}, "run_times": {"this_property": ["HSE06 single point (18 atoms, 15 k-points): 31 s on 16 vCPUs (Intel Xeon).", "HSE06 DFPT permittivity and Born charges with their ground state (18 atoms, 15 k-points): 16 min on 32 vCPUs (Intel Xeon).", "r²SCAN DFPT permittivity and Born charges with their ground state (18 atoms, 15 k-points): 2.4 min on 16 vCPUs (Intel Xeon).", "r²SCAN DFPT permittivity and Born charges with their ground state (18 atoms, 32 k-points, further k-points of its own for the field's response): 21 s on 16 vCPUs (AMD EPYC).", "Together these used 9.6 vCPU-hours."]}}